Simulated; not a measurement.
{"formula": "C13H11CdCl2NO5", "space_group": "P2_1", "property": "spontaneous polarisation and its reversal", "method": {"name": "r²SCAN+rVV10, by the Berry phase along a path from a relaxed non-polar structure, at 0 K", "program": "The DFT code, with our own scripts for that structure, the path, the branch and the barrier", "known_error": "In our only test against measurement of a route that moves protons, the tilting of thiourea's molecules, the polarisation was 1.9 times the measured one, and in ice a route that passes them between molecules gave one opposite to the molecules' own dipoles."}, "notes": ["The polarisation is the change from the reference, a non-polar structure halfway to the reversed crystal, on the one branch that the Berry phase follows over 8 points of a path from there to the crystal, which are interpolated and not relaxed. It is the charge that this route carries, and one that moves other atoms, or turns whole molecules, can give another size or the opposite sign.", "Protons move on this route. One that turns whole molecules or groups right over isn't tried, and may be far easier, with a polarisation of another size or the opposite sign.", "The reference was relaxed with its symmetry held, and is given with its own axes, origin and order of sites.", "The reference is the top of the path. Another route could be easier.", "The ideal field comes from the path's steepest slope of the energy against the polarisation, with the whole crystal turning over at once. Real crystals switch at far lower fields, by moving the walls between domains, if they don't break down first.", "References were sought only in the crystal's primitive cell. An antipolar order that needs a larger cell wasn't tried, and could lie far lower, even below the crystal.", "The remaining notes are on the crystal's structure and ground state.", "The gap in r²SCAN+rVV10 is typically 20 to 30% too narrow, by our tests."], "caution": "Some of these results are doubtful; see the notes after them.", "values": {"spontaneous_polarisation_μC_per_cm2": 1.8, "switching_barrier_upper_bound_meV_per_atom": 2.6, "polar_well_depth_upper_bound_meV_per_atom": 2.6, "ideal_switching_field_upper_bound_MV_per_cm": 33.3, "its_components_along_the_axes_μC_per_cm2": {"b": 1.8}, "quanta_between_branches_μC_per_cm2": {"b": 15.9}, "shifts_along_the_polarisation_Å": {"N": 0.33, "H1": 0.23, "H2": 0.44, "H3": 0.36, "H4": -0.34, "H5": -0.15, "H6": 0.16, "H7": 0.38, "H8": 0.88, "H9": -0.16, "H10": -0.15, "H11": 0.86, "Cd": -0.13, "C1": 0.28, "C2": 0.25, "C3": 0.38, "C4": 0.21, "C5": 0.26, "C6": -0.09, "C7": 0.35, "C8": 0.27, "C9": 0.62, "C10": -0.06, "C11": -0.17, "C12": 0.27, "C13": 0.61, "O1": 0.64, "O2": -0.13, "O3": -0.14, "O4": -0.19, "O5": -0.17, "Cl1": -0.18, "Cl2": -0.13}, "reference_band_gap_eV": 3.56, "reference_energy_above_the_crystal_meV_per_atom": 2.6, "reference_structure": {"space_group": "P2_1/m", "cell": {"a": 7.8, "b": 7.042, "c": 13.395, "beta": 103.64}, "sites": [["N", "2e", 0.4862, 0.25, 0.1414], ["H", "2e", 0.1304, 0.25, 0.614], ["H", "2e", 0.3707, 0.25, 0.085], ["H", "2e", 0.4182, 0.25, 0.3778], ["H", "2e", 0.7086, 0.25, 0.6172], ["H", "2e", 0.85, 0.25, 0.4832], ["H", "4f", 0.1247, 0.6395, 0.2473], ["H", "4f", 0.2172, 0.0556, 0.7326], ["H", "4f", 0.4887, 0.5434, 0.1418], ["Cd", "2a", 0, 0, 0], ["C", "2e", 0.1261, 0.25, 0.2134], ["C", "2e", 0.1323, 0.25, 0.5336], ["C", "2e", 0.1348, 0.25, 0.3267], ["C", "2e", 0.2926, 0.25, 0.5047], ["C", "2e", 0.2936, 0.25, 0.4005], ["C", "2e", 0.4575, 0.25, 0.5876], ["C", "2e", 0.8041, 0.25, 0.279], ["C", "2e", 0.9745, 0.25, 0.3566], ["C", "2e", 0.9742, 0.25, 0.4604], ["C", "4f", 0.2778, 0.5793, 0.7574], ["C", "4f", 0.4388, 0.5825, 0.8269], ["O", "2e", 0.456, 0.25, 0.6786], ["O", "2e", 0.6047, 0.25, 0.5546], ["O", "2e", 0.8785, 0.25, 0.709], ["O", "4f", 0.1208, 0.0904, 0.1701], ["Cl", "2e", 0.1952, 0.25, 0.9339], ["Cl", "2e", 0.7525, 0.25, 0.9786]]}}, "structure": {"cell": {"a": 7.793, "b": 6.932, "c": 13.344, "beta": 103.75}, "sites": [["N", "2a", 0.0196, 0.0109, 0.3473], ["H", "2a", 0.0558, 0.29, 0.3005], ["H", "2a", 0.0222, 0.2329, 0.6082], ["H", "2a", 0.1354, 0.0152, 0.4036], ["H", "2a", 0.0897, 0.9139, 0.125], ["H", "2a", 0.2195, 0.4414, 0.1104], ["H", "2a", 0.2374, 0.7924, 0.8268], ["H", "2a", 0.3188, 0.2126, 0.7304], ["H", "2a", 0.3365, 0.0906, 0.8855], ["H", "2a", 0.3971, 0.3299, 0.2487], ["H", "2a", 0.3714, 0.5524, 0.2476], ["H", "2a", 0.3709, 0.5871, 0.9912], ["Cd", "2a", 0.4909, 0.6944, 0.4961], ["C", "2a", 0.0252, 0.0044, 0.9178], ["C", "2a", 0.0323, 0.6672, 0.7117], ["C", "2a", 0.0782, 0.3506, 0.6587], ["C", "2a", 0.1931, 0.6649, 0.7816], ["C", "2a", 0.196, 0.0008, -0.0031], ["C", "2a", 0.2079, 0.9512, 0.0998], ["C", "2a", 0.241, 0.3428, 0.7271], ["C", "2a", 0.3015, 0.5022, 0.7895], ["C", "2a", 0.3478, 0.0523, 0.9653], ["C", "2a", 0.3713, 0.9552, 0.17], ["C", "2a", 0.3851, 0.9392, 0.2842], ["C", "2a", 0.4756, 0.5024, 0.8628], ["C", "2a", 0.4891, 0.552, 0.9656], ["O", "2a", 0.0158, 0.0562, 0.8292], ["O", "2a", 0.1126, 0.4443, 0.0488], ["O", "2a", 0.3856, 0.4429, 0.2039], ["O", "2a", 0.3781, 0.7758, 0.3239], ["O", "2a", 0.403, 0.0984, 0.3313], ["Cl", "2a", 0.2487, 0.4369, 0.4672], ["Cl", "2a", 0.2951, 0.9455, 0.5621]], "relaxed_in": "r²SCAN+rVV10", "starting_structure": "a measured one from the Crystallography Open Database"}, "ground_state": {"method": "r²SCAN+rVV10", "program": "dft", "energy_above_hull_meV_per_atom": 168, "magnetic_order": "none"}, "notes_on_the_results": {"notes": ["The shifts of the crystal's sites run from the reference to the crystal, and are measured from the mean of the O atoms. The largest shift in any direction is 0.95 Å, of H.", "The path has a gap at every point that was calculated.", "The search went on to far references, which take a large shear, or a shift of over 1.2 Å for some atom or 0.56 Å as a root mean square, but any that DFT was given couldn't be relaxed, or changed too far as it relaxed.", "The remaining notes are on the crystal's structure and ground state.", "Its volume ends 7% smaller than in the measured structure from which it began. The calculation leaves out thermal and zero-point expansion."]}, "run_times": {"this_property": ["r²SCAN+rVV10 relaxation, 5 runs (66 atoms): from 29 s (60 k-points, 2 steps) to 2.0 min (20 k-points, 12 steps) on 16 vCPUs, summing to 4.7 min.", "r²SCAN+rVV10 single point with band energies, 2 runs (66 atoms, 12 k-points): 25 s (bands at 44 k-points) and 31 s (bands at 60 k-points) on 16 vCPUs (Intel Xeon).", "r²SCAN+rVV10 single point with Berry-phase polarisation, 8 runs (66 atoms, 32 k-points): 15 to 39 s each on 16 vCPUs, summing to 3.7 min.", "r²SCAN+rVV10 relaxation, unconverged (66 atoms, 12 k-points, 30 steps): 80 s on 16 vCPUs (AMD EPYC).", "Together these used 2.8 vCPU-hours."]}}